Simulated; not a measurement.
{"formula": "BaPtAu11", "space_group": "C2/m", "property": "electric field gradients and quadrupole couplings", "method": {"name": "r²SCAN", "program": "dft", "known_error": "These runs use's own PAW data, which differ from the ground state's."}, "notes": ["The gradients are for atoms at rest. Vzz is the tensor's principal value of largest size. A coupling is the size of eQVzz/h, for the isotope's tabulated quadrupole moment Q (Stone, IAEA, INDC(NDS)-0833, 2021). A site's number counts its element's sites in the structure's order.", "Spin–orbit coupling is left out, which can move the gradients at and beside Pt and Au. In our tests it moved some heavy elements' by next to nothing, and Bi's in Bi₂Se₃ by over half.", "We haven't compared a gradient at Pt with measurement, so the known error doesn't cover it."], "caution": "Some of these results are doubtful; see the notes after them.", "structure": {"cell": {"a": 5.713, "b": 13.273, "c": 7.206, "beta": 111.62}, "sites": [["Ba", "2a", 0, 0, 0], ["Pt", "2c", 0, 0, 0.5], ["Au", "2d", 0, 0.5, 0.5], ["Au", "4e", 0.25, 0.25, 0], ["Au", "8j", 0.109, 0.3902, 0.2212], ["Au", "8j", 0.1486, 0.1751, 0.3534]], "relaxed_in": "r²SCAN", "starting_structure": "a calculated one from the Alexandria database"}, "values": {"sites": {"Ba": {"Vzz_1e21_V_per_m2": -2.41, "asymmetry": 0.22, "isotope": "137Ba", "quadrupole_coupling_size_MHz": 13.8, "highest_NQR_line_MHz": 6.94}, "Pt": {"Vzz_1e21_V_per_m2": 13.4, "asymmetry": 0.69}, "Au1": {"Vzz_1e21_V_per_m2": -24.4, "asymmetry": 0.49, "Vzz_axis": "at 42° to its shortest bond (to Au)", "isotope": "197Au", "quadrupole_coupling_size_MHz": 323, "highest_NQR_line_MHz": 167}, "Au2": {"Vzz_1e21_V_per_m2": 20.1, "asymmetry": 0.86, "Vzz_axis": "at 72° to its shortest bond (to Au)", "isotope": "197Au", "quadrupole_coupling_size_MHz": 265, "highest_NQR_line_MHz": 148}, "Au3": {"Vzz_1e21_V_per_m2": -23.7, "asymmetry": 0.23, "Vzz_axis": "at 34° to its shortest bond (to Au)", "isotope": "197Au", "quadrupole_coupling_size_MHz": 313, "highest_NQR_line_MHz": 158}, "Au4": {"Vzz_1e21_V_per_m2": -13.5, "asymmetry": 0.71, "Vzz_axis": "at 25° to its shortest bond (to Pt)", "isotope": "197Au", "quadrupole_coupling_size_MHz": 179, "highest_NQR_line_MHz": 96.7}}}, "ground_state": {"method": "r²SCAN", "program": "dft", "energy_above_hull_meV_per_atom": 13, "magnetic_order": "none"}, "notes_on_the_results": {"notes": ["By Löwdin's projections in the DFT code, Au1's d orbitals hold 9.72 electrons, and dxy + dx²−y² − (dxz + dyz)/2 − dz² is +0.05, with z along the axis of Vzz; Au2's d orbitals hold 9.73 electrons, and dxy + dx²−y² − (dxz + dyz)/2 − dz² is −0.02, with z along the axis of Vzz; Au3's d orbitals hold 9.74 electrons, and dxy + dx²−y² − (dxz + dyz)/2 − dz² is +0.04, with z along the axis of Vzz. These counts move charge from anions to cations, so they compare only between sites with like neighbours, and to about 0.03 electron. A positive imbalance makes Vzz more positive, but uneven p orbitals, which aren't counted, often outweigh it.", "The gradient at Pt is what is left of large parts that cancel.", "The gradient at Au1, Au2, Au3 and Au4 is less sure than the known error says. Those of linear gold(I) were 11 to 38% too small, and those of square-planar gold(III) up to 1.9 mm/s off, most of all where the measured one is near zero.", "At Ba and Pt, a coarser mesh of k-points may change the gradient by up to a quarter, or by 0.04 × 10²¹ V/m² where it is small.", "Where the asymmetry is near 1, Vzz's sign and axis say little."]}, "run_times": {"this_property": ["r²SCAN single point with electric field gradients (13 atoms, 864 k-points): 36 s on 16 vCPUs (Intel Xeon).", "r²SCAN single point with electric field gradients on a coarser k-mesh as a check (13 atoms, 420 k-points): 38 s on 4 vCPUs (AMD EPYC).", "r²SCAN single point (13 atoms, 420 k-points): 35 s on 16 vCPUs (AMD EPYC).", "Together these used 21 vCPU-minutes."]}}